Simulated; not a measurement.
{"formula": "W5Ge3", "space_group": "I4/mcm", "property": "vacancy", "of": {"defect": "Ge vacancy", "site": ["Ge", "4a", 0, 0, 0.25], "charge": 0}, "method": {"name": "r²SCAN supercell, relaxed in a fixed cell", "program": "dft", "known_error": "In 25 pure metals the vacancy's energy was 0.3 eV from the measured one on average and up to 1.1 eV off; no alloy or metallic compound was checked, and of magnetic compounds only two oxides, whose O vacancies were 0.3 and 0.9 eV too high."}, "notes": ["It is in a supercell of 48 atoms that repeats every 9.8 Å.", "An element's sites are numbered in the order in which the structure lists them.", "The values leave out spin–orbit coupling."], "caution": "The crystal's structure or ground state is in some doubt; see the notes after the results.", "values": {"formation_energy_with_its_atom_put_in_its_element_eV": -0.08, "the_same_with_no_atom_moved_eV": 0.62, "element_as": "Ge (space group Fd-3m)", "change_of_net_moment_muB": 0.0}, "structure": {"cell": {"a": 9.822, "c": 5.012}, "sites": [["W", "4b", 0, 0.5, 0.25], ["W", "16k", 0.075, 0.2303, 0], ["Ge", "4a", 0, 0, 0.25], ["Ge", "8h", 0.1695, 0.6695, 0]], "relaxed_in": "r²SCAN", "starting_structure": "a calculated one from the Materials Project"}, "ground_state": {"method": "r²SCAN", "program": "dft", "energy_above_hull_meV_per_atom": 225, "magnetic_order": "none"}, "notes_on_the_results": {"notes": ["Of the sites that DFT relaxed, the cheapest is Ge1. Since its energy is below zero, the perfect crystal would give up some Ge to the element. The energy with no atom moved is rough, since it adds the gain by relaxing as found on the relaxation's coarser k-points.", "Relaxing moves the nearest atoms: 2 Ge by 0.32 Å inwards; 8 W by 0.01 Å inwards.", "The final run's finer k-points raised the vacancy's energy by 0.09 eV, which is included. A learned potential (PET-OMat) gave DFT its first guess, and found no other low minimum by pushing the atoms around this vacancy. From the undistorted crystal, DFT reached the same energy. A further site was relaxed only with that potential, which puts Ge2 higher, though it can misrank them.", "The remaining notes are on the crystal's structure and ground state.", "Learned potentials relaxed some other structures of this formula and put them higher, and DFT didn't calculate them, so one may still be lower."]}, "run_times": {"this_property": ["The learned potential PET-OMat, relaxations of a supercell with a vacancy (47 atoms, 2 defect positions): 27 s on 16 vCPUs (AMD EPYC).", "r²SCAN relaxation in a fixed cell, 3 runs (3×3×3 k-mesh): from 45 s (47 atoms, 6 steps) to 48 s (48 atoms, 5 steps) on 16 vCPUs (AMD EPYC), summing to 2.3 min.", "r²SCAN single point, 6 runs: from 44 s (47 atoms, 3×3×3 k-mesh, spin-polarised) to 84 s (47 atoms, 200 k-points) on 16 vCPUs (AMD EPYC), summing to 5.9 min.", "r²SCAN single point, 2 runs: 11 s (16 atoms, 81 k-points) and 71 s (47 atoms, 3×3×3 k-mesh) on 4 vCPUs (AMD EPYC).", "Together these used 2.4 vCPU-hours.", "Its runs, timed or not, include those on the perfect crystal, but not any shared ones behind its element's energy."]}}